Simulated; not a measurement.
{"formula": "Pr2Tl", "space_group": "Pmmn", "property": "phonon spectrum", "method": {"name": "harmonic phonons by finite displacements in r²SCAN", "program": "Our DFT code for the forces and phonopy 4.13 for the interpolation, with our own scripts for the force constants and sums", "known_error": "In our tests on crystals that r²SCAN makes magnetic metals, the highest optical frequency at Γ, without any longitudinal shift, was typically 4% from the measured one and at worst 19% (12 crystals), but it gave a stable ferromagnet (hcp Co) a large imaginary mode in two programs."}, "notes": ["The force constants are from frozen waves at 8 distinct wavevectors, on a superlattice that is at least 11 Å across. The softest waves were calculated again with more k-points.", "The electrons are smeared by 0.15 eV, which weakens any anomaly that comes from the Fermi surface.", "The sums over the modes are given whether or not the crystal survives to each temperature, and leave out anharmonicity, thermal expansion, the electrons' part and the spins' part.", "The sums also lack the part of the 4f electrons that are held in the core.", "The k-points can move a metal's low modes far: in our tests a denser mesh raised one by half in one metal, and made a large imaginary one real in another.", "The spectrum is that of this magnetic state, and weak moments that the real metal lacks could hide an instability.", "An instability that the Fermi surface causes between the calculated wavevectors could be missed, as could a weak one to a uniform strain.", "The Debye temperature is that of a Debye spectrum with the same mean frequency, and can lie far from the usual one, which rests on the sound waves.", "The dispersion's lines are in the reciprocal axes of the conventional cell, and run from Γ up to the wave that doubles the primitive cell. A point with * is interpolated, which is least sure for the lowest branches, and can make a real mode imaginary.", "Wavevectors q are in the reciprocal axes of the conventional cell.", "The vibrations are calculated without spin–orbit coupling, which can shift them with such heavy atoms.", "Our tests of these vibrations against measurement had no crystal with a partly filled 4f shell in the core.", "The remaining notes are on the crystal's structure and ground state.", "Pr is calculated as trivalent, with its 4f electrons held in the core, so their moment and levels are left out. Its PAW file is pslibrary's, regenerated with an added f projector that was set by agreement with VASP.", "The ground state's values with spin–orbit coupling are our DFT code's without it, plus the changes that VASP finds in r²SCAN, since our DFT code can't add it with our PAW files that hold 4f electrons in the core.", "r²SCAN can give a metal moments that are too large, or that the real one lacks, and can choose the wrong order."], "structure": {"origin_choice": 2, "cell": {"a": 5.666, "b": 6.994, "c": 9.656}, "sites": [["Pr", "2a", 0.25, 0.25, 0.0733], ["Pr", "2b", 0.25, 0.75, 0.4009], ["Pr", "4e", 0.25, 0.5176, 0.736], ["Tl", "2a", 0.25, 0.25, 0.4157], ["Tl", "2b", 0.25, 0.75, 0.0739]], "relaxed_in": "r²SCAN", "starting_structure": "a calculated one from the Materials Project"}, "values": {"has_imaginary_modes": false, "highest_frequency_cm-1": 135, "optical_frequencies_at_gamma_cm-1": [25, 38, 39, 39, 43, 45, 54, 59, 60, 62, 63, 63, 66, 67, 68, 74, 74, 78, 80, 80, 85, 89, 92, 92, 99, 103, 106, 110, 115, 124, 127, 128, 129], "frequencies_at_zone_boundary_cm-1": {"q = (0, 0, 1/2)": [17, 24, 25, 25, 40, 45, 48, 50, 50, 56, 58, 58, 59, 59, 62, 64, 64, 65, 67, 67, 72, 78, 78, 84, 91, 94, 98, 102, 103, 108, 109, 115, 124, 126, 128, 128], "q = (1/2, 0, 1/2)": [26, 26, 41, 41, 41, 41, 46, 46, 47, 47, 52, 52, 60, 60, 64, 64, 67, 67, 71, 71, 72, 72, 73, 73, 89, 89, 94, 94, 105, 105, 114, 114, 130, 130, 132, 132], "q = (1/2, 0, 0)": [31, 31, 32, 32, 40, 40, 44, 44, 48, 48, 53, 53, 56, 56, 57, 57, 62, 62, 71, 71, 76, 76, 81, 81, 88, 88, 90, 90, 110, 110, 118, 118, 121, 121, 135, 135], "q = (0, 1/2, 0)": [32, 32, 35, 35, 42, 42, 46, 46, 54, 54, 60, 60, 62, 62, 69, 69, 71, 71, 77, 77, 79, 79, 81, 81, 86, 86, 97, 97, 104, 104, 112, 112, 124, 124, 130, 130], "q = (1/2, 1/2, 1/2)": [32, 32, 41, 41, 44, 44, 48, 48, 53, 53, 61, 61, 61, 61, 63, 63, 64, 64, 74, 74, 79, 79, 80, 80, 90, 90, 93, 93, 108, 108, 117, 117, 119, 119, 132, 132], "q = (1/2, 1/2, 0)": [32, 32, 37, 37, 39, 39, 48, 48, 52, 52, 54, 54, 64, 64, 67, 67, 69, 69, 71, 71, 80, 80, 80, 80, 88, 88, 95, 95, 104, 104, 118, 118, 119, 119, 132, 132], "q = (0, 1/2, 1/2)": [35, 35, 43, 43, 45, 45, 45, 45, 56, 56, 60, 60, 63, 63, 64, 64, 66, 66, 74, 74, 79, 79, 82, 82, 87, 87, 98, 98, 105, 105, 110, 110, 123, 123, 130, 130]}, "dispersion_cm-1": {"(ζ, 0, 0)": {"ζ = 0": [0, 0, 0, 25, 38, 39, 39, 43, 45, 54, 59, 60, 62, 63, 63, 66, 67, 68, 74, 74, 78, 80, 80, 85, 89, 92, 92, 99, 103, 106, 110, 115, 124, 127, 128, 129], "ζ = 1/4*": [16, 22, 32, 34, 37, 39, 42, 42, 46, 52, 53, 53, 57, 59, 61, 61, 63, 69, 71, 72, 77, 79, 79, 87, 88, 91, 92, 98, 103, 106, 115, 120, 121, 123, 130, 133], "ζ = 1/2": [31, 31, 32, 32, 40, 40, 44, 44, 48, 48, 53, 53, 56, 56, 57, 57, 62, 62, 71, 71, 76, 76, 81, 81, 88, 88, 90, 90, 110, 110, 118, 118, 121, 121, 135, 135]}, "(0, ζ, 0)": {"ζ = 0": [0, 0, 0, 25, 38, 39, 39, 43, 45, 54, 59, 60, 62, 63, 63, 66, 67, 68, 74, 74, 78, 80, 80, 85, 89, 92, 92, 99, 103, 106, 110, 115, 124, 127, 128, 129], "ζ = 1/4*": [18, 19, 32, 36, 36, 39, 42, 48, 49, 54, 58, 58, 62, 63, 66, 67, 69, 71, 75, 76, 79, 79, 80, 81, 88, 90, 92, 103, 103, 106, 107, 115, 124, 126, 129, 129], "ζ = 1/2": [32, 32, 35, 35, 42, 42, 46, 46, 54, 54, 60, 60, 62, 62, 69, 69, 71, 71, 77, 77, 79, 79, 81, 81, 86, 86, 97, 97, 104, 104, 112, 112, 124, 124, 130, 130]}, "(0, 0, ζ)": {"ζ = 0": [0, 0, 0, 25, 38, 39, 39, 43, 45, 54, 59, 60, 62, 63, 63, 66, 67, 68, 74, 74, 78, 80, 80, 85, 89, 92, 92, 99, 103, 106, 110, 115, 124, 127, 128, 129], "ζ = 1/4*": [11, 13, 26, 30, 31, 35, 45, 46, 48, 54, 58, 59, 60, 63, 64, 66, 66, 68, 68, 73, 75, 76, 79, 85, 90, 93, 95, 101, 103, 107, 109, 116, 123, 127, 128, 128], "ζ = 1/2": [17, 24, 25, 25, 40, 45, 48, 50, 50, 56, 58, 58, 59, 59, 62, 64, 64, 65, 67, 67, 72, 78, 78, 84, 91, 94, 98, 102, 103, 108, 109, 115, 124, 126, 128, 128]}}, "density_of_states": {"bin_width_cm-1": 10, "percent_of_modes": [0, 1, 3, 9, 10, 13, 15, 13, 7, 7, 7, 5, 7, 4]}, "mean_frequency_cm-1": 74, "mean_frequency_by_element_cm-1": {"Pr": 79, "Tl": 65}, "debye_temperature_of_the_mean_frequency_K": 143, "widest_gap_cm-1": 0, "zero_point_energy_meV_per_atom": 13.8, "vibrational_free_energy_meV_per_atom": {"50 K": 11, "100 K": 1, "200 K": -36, "298 K": -85, "600 K": -281, "1000 K": -600}, "vibrational_entropy_J_per_K_mol_atoms": {"50 K": 12.8, "100 K": 26.8, "200 K": 43.1, "298 K": 52.9, "600 K": 70.2, "1000 K": 82.9}, "isochoric_heat_capacity_J_per_K_mol_atoms": {"50 K": 17.1, "100 K": 22.4, "200 K": 24.3, "298 K": 24.6, "600 K": 24.9, "1000 K": 24.9}, "isochoric_specific_heat_at_298_K_J_per_g_K": 0.152, "mean_on_site_force_constant_N_per_m": {"Pr": 60, "Tl": 58}, "rms_displacement_along_one_axis_at_298_K_Å": {"Pr": 0.126, "Tl": 0.117}, "rms_displacement_along_one_axis_at_0_K_Å": {"Pr": 0.043, "Tl": 0.038}, "rms_displacement_by_axis_at_298_K_Å": {"Pr": {"a": 0.129, "b": 0.119, "c": 0.13}, "Tl": {"a": 0.114, "b": 0.122, "c": 0.114}}}, "ground_state": {"method": "r²SCAN", "program": "our DFT code", "energy_above_hull_meV_per_atom": 0, "magnetic_order_without_4f_moments": "ferromagnetic"}, "notes_on_the_results": {"notes": ["The zone's boundary is listed only where a wave doubles the cell. The softest mode there has 61% of its kinetic energy on Pr and 39% on Tl, and moves the atoms mostly along a.", "The spectrum has no gap wider than 6 cm⁻¹.", "The forces are those of its calculated ferromagnetic order at 0 K.", "The remaining notes are on the crystal's structure and ground state.", "The crystal's relaxation began in space group P6_3/mmc with 6 atoms in the primitive cell, and didn't keep that symmetry."]}, "run_times": {"this_property": ["Our DFT code, r²SCAN single point, 60 runs (spin-polarised): from 82 s (12 atoms, 640 k-points) to 18 min (24 atoms, 320 k-points) on 16 vCPUs, summing to 7.5 h.", "phonopy, phonon spectrum and thermal properties from given force constants (12 atoms): 2 s on 4 vCPUs (AMD EPYC).", "phonopy, phonon density of states from given force constants (12 atoms): 2 s on 4 vCPUs (AMD EPYC).", "phonopy, phonon dispersion from given force constants (12 atoms): 1 s on 4 vCPUs (AMD EPYC).", "Together these used 120 vCPU-hours."]}}